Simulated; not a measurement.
{"material": "amorphous La₇₂Si₂₈ oxide", "family": "amorphous high-κ oxides", "design": {"base": "La", "second": "Si", "second_percent": 28, "third": null, "third_percent": 0, "fourth": null, "fourth_percent": 0, "nitrogen": 0}, "nominal_atomic_percent": {"La": 27.27, "O": 62.12, "Si": 10.61}, "method": "One cell of this glass, which learned potentials quenched from the melt and DFT then relaxed. One cell's values scatter about the glass's. Springs kept the hot anions from pairing. So fast a quench leaves more disorder than a real glass has, and the composition may really crystallise or unmix. VASP then calculated the cells in r²SCAN+rVV10 at one k-point, without spin. A cell counts as relaxed if no force is over 0.15 eV/Å. A learned potential proposes how the ions follow a strain or a field, and directions in which it slides are pinned. That can leave one cell's modulus a fifth too high. The moduli are Voigt's averages, an upper bound. Neighbours are counted within 1.32 times the cation's usual distance to its three nearest anions, and their means are over the cations. The mean bond length averages each kind of bond's median. The formation energy is from the elements' crystals and molecules, whose runs had their own cutoff and k-meshes, with no correction. The electrons' responses are plain r²SCAN's. The spectrum is of independent electrons on a finer mesh, with the empty bands raised by HSE06's shift. Tauc's line is fitted where α is 30,000 to 200,000 per cm, and no gap is given where it ends well below the cells' lowest transitions. The index is at 633 nm, from ε∞ in a finite field, with that spectrum's dispersion.", "check_against_measurements": {"summary": "Against measurements on dense films and bulk glasses of oxides and oxynitrides, this method's mean error, and its root-mean-square error in a change, were: density 1% low and 5% (45 cases); Young's modulus 18% low and 21% (29 cases); index 1% high and 3% (34 cases); dielectric constant κ 3% low and 37% (76 cases); Tauc gap 13% low and 23% (31 cases, and 1 with no value). Over amorphous materials of all sorts, they were 1% high and 2% for 50 bond lengths, and 1% high and 13% for 53 coordination numbers. No formation energy or thermal conductivity was compared.", "properties": {"density": {"bar": "met", "least_change_taken_as_resolved": "12%"}, "Young's modulus": {"bar": "missed, with an error in a change of 21% (23% among films), against a bar of 11% and 64% for predicting no change", "least_change_taken_as_resolved": "26%"}, "refractive index": {"bar": "missed, with an error in a change of 4.1% among films, against a bar of 3.5% and 19% for predicting no change", "least_change_taken_as_resolved": "7%"}, "dielectric constant κ": {"bar": "missed, with an error in a change of 37% (45% among films), against a bar of 15% and 90% for predicting no change", "least_change_taken_as_resolved": "57%"}, "Tauc gap": {"bar": "missed, with an error in a change of 23%, against a bar of 9% and 39% for predicting no change", "least_change_taken_as_resolved": "26%"}, "mean bond length": {"bar": "missed, with an error in a change of 2.7% among films, against a bar of 2% and 22% for predicting no change", "least_change_taken_as_resolved": "4%"}, "mean coordination number": {"bar": "missed, with an error in a change of 13% (15% among films), against a bar of 10% and 69% for predicting no change", "least_change_taken_as_resolved": "17%"}}}, "known_limit": "In the comparison with measurements, five of nine films with much La or Zr had a calculated κ of 1.6 to 1.8 times the measured one, though two of LaLuO₃ had a third too little. So a rise in κ that comes from adding either may not be real.", "atoms_in_the_cell": {"La": 28, "O": 64, "Si": 11}, "density_g_per_cm3": 5.405, "youngs_modulus_gpa": 66.373, "mean_coordination": 5.974, "mean_bond_length_angstrom": 2.319, "formation_energy_ev_per_atom": -3.549, "static_dielectric_constant": 18.242, "refractive_index": 1.932, "tauc_gap_ev": 5.252, "bulk_modulus_gpa": 65.735, "shear_modulus_gpa": 24.92, "electronic_dielectric_constant": 3.636, "hse06_gap_between_levels_at_gamma_ev": 4.848, "failures": [], "structure_from_the_learned_potential": {"cubic_cell_side_angstrom": 11.733, "positions_angstrom": {"La": [[0.946, 9.362, 7.097], [5.672, 5.275, 4.306], [3.583, 5.944, 1.612], [1.35, 5.153, 9.97], [8.938, 8.093, 4.929], [1.895, 9.711, 3.097], [1.291, 6.108, 4.461], [9.853, 7.971, 9.343], [0.347, 1.977, 7.805], [11.584, 0.774, 4.183], [7.365, 6.643, 0.381], [9.216, 2.64, 1.669], [4.991, 2.487, 10.879], [4.98, 2.113, 6.799], [7.655, 0.312, 3.988], [3.222, 11.293, 9.116], [7.305, 5.137, 7.716], [10.917, 6.481, 0.972], [0.881, 1.545, 11.652], [3.584, 7.304, 7.115], [6.84, 10.735, 7.627], [9.536, 9.819, 1.759], [9.041, 0.366, 10.407], [5.526, 8.998, 2.608], [9.384, 4.281, 4.674], [2.961, 8.398, 11.004], [3.26, 1.987, 2.804], [9.97, 4.039, 10.142]], "O": [[9.068, 4.937, 0.471], [9.506, 1.919, 4.014], [9.359, 8.018, 0.073], [7.738, 9.682, 3.445], [0.325, 4.155, 0.503], [11.213, 11.507, 6.56], [11.549, 4.382, 8.001], [5.533, 11.684, 5.699], [10.971, 5.794, 5.691], [0.744, 2.863, 9.885], [6.931, 11.153, 10.246], [2.667, 2.692, 7.402], [8.839, 3.404, 6.701], [0.904, 2.813, 5.462], [7.824, 6.024, 5.191], [11.116, 4.703, 2.904], [0.286, 2.255, 2.239], [7.887, 3.196, 9.118], [4.464, 10.47, 11.022], [10.364, 9.047, 6.741], [3.557, 2.998, 4.968], [1.965, 4.315, 2.647], [3.524, 4.459, 11.114], [8.645, 0.325, 1.804], [5.825, 8.971, 9.534], [7.384, 1.285, 7.34], [1.664, 6.728, 0.244], [10.142, 2.083, 11.419], [4.979, 6.601, 11.316], [4.767, 1.163, 8.957], [9.835, 1.734, 8.522], [5.801, 4.169, 6.339], [9.301, 10.752, 8.43], [8.645, 10.802, 5.879], [11.322, 10.468, 3.143], [0.793, 0.018, 9.443], [1.649, 10.373, 11.414], [1.663, 8.328, 5.169], [5.692, 6.911, 7.857], [10.808, 10.905, 11.347], [6.822, 2.651, 0.775], [3.458, 8.509, 1.649], [2.823, 9.015, 8.557], [3.162, 1.732, 0.384], [0.132, 9.183, 9.542], [3.052, 11.156, 6.594], [1.99, 0.213, 3.369], [6.078, 6.818, 2.366], [3.633, 6.394, 3.956], [6.585, 9.2, 0.405], [10.985, 6.127, 10.379], [4.927, 3.916, 2.217], [9.624, 6.107, 7.906], [2.325, 5.051, 6.185], [7.539, 6.889, 9.729], [7.36, 3.663, 3.176], [4.017, 10.097, 4.178], [0.492, 6.938, 7.758], [10.04, 7.718, 2.996], [5.721, 1.545, 2.977], [3.38, 6.303, 9.287], [4.969, 9.308, 6.535], [5.543, 4.546, 9.553], [7.738, 8.537, 7.762]], "Si": [[0.516, 3.863, 2.082], [11.13, 5.803, 7.323], [8.482, 2.334, 7.853], [6.219, 2.923, 2.256], [9.885, 10.613, 6.915], [4.451, 5.497, 10.234], [5.992, 9.992, 10.864], [2.339, 3.428, 5.972], [0.358, 10.482, 10.443], [4.307, 10.556, 5.711], [6.67, 7.832, 8.739]]}}, "structure_relaxed_by_dft": {"cubic_cell_side_angstrom": 11.707, "positions_angstrom": {"La": [[0.942, 9.352, 7.134], [5.664, 5.26, 4.29], [3.572, 5.947, 1.605], [1.354, 5.08, 9.979], [8.924, 8.081, 4.946], [1.877, 9.692, 3.115], [1.27, 6.122, 4.441], [9.848, 7.947, 9.317], [0.351, 1.952, 7.801], [11.573, 0.776, 4.206], [7.335, 6.643, 0.351], [9.221, 2.625, 1.657], [5.006, 2.494, 10.83], [4.948, 2.096, 6.75], [7.64, 0.31, 3.988], [3.22, 11.277, 9.103], [7.293, 5.127, 7.688], [10.89, 6.45, 0.966], [0.897, 1.484, 11.648], [3.56, 7.287, 7.082], [6.813, 10.727, 7.619], [9.516, 9.796, 1.748], [8.998, 0.361, 10.41], [5.498, 8.99, 2.577], [9.363, 4.263, 4.67], [2.85, 8.403, 10.989], [3.254, 1.985, 2.791], [9.9, 4.039, 10.096]], "O": [[9.019, 4.919, 0.442], [9.492, 1.913, 4.015], [9.336, 8.006, 0.065], [7.713, 9.663, 3.438], [0.329, 4.13, 0.486], [11.187, 11.479, 6.561], [11.555, 4.355, 8.022], [5.532, 11.671, 5.675], [10.961, 5.751, 5.69], [0.872, 2.777, 9.866], [6.87, 11.192, 10.234], [2.658, 2.701, 7.391], [8.881, 3.414, 6.715], [0.875, 2.796, 5.461], [7.804, 6.022, 5.189], [11.068, 4.661, 2.885], [0.338, 2.232, 2.236], [7.82, 3.161, 9.087], [4.422, 10.398, 10.998], [10.347, 9.013, 6.766], [3.53, 3.001, 4.943], [1.965, 4.335, 2.647], [3.522, 4.475, 11.115], [8.634, 0.332, 1.778], [5.861, 8.993, 9.467], [7.381, 1.282, 7.24], [1.612, 6.723, 0.325], [10.138, 2.087, 11.372], [4.932, 6.656, 11.281], [4.791, 1.136, 8.906], [9.8, 1.705, 8.521], [5.828, 4.126, 6.301], [9.276, 10.699, 8.45], [8.629, 10.768, 5.876], [11.286, 10.476, 3.12], [0.752, 11.652, 9.335], [1.643, 10.463, 11.411], [1.653, 8.327, 5.199], [5.658, 6.887, 7.816], [10.759, 10.856, 11.315], [6.806, 2.636, 0.744], [3.407, 8.504, 1.653], [2.828, 9.012, 8.551], [3.179, 1.731, 0.383], [0.203, 9.065, 9.633], [3.04, 11.164, 6.567], [1.986, 0.215, 3.379], [6.052, 6.805, 2.34], [3.638, 6.405, 3.986], [6.594, 9.203, 0.395], [10.96, 6.092, 10.357], [4.915, 3.912, 2.197], [9.606, 6.052, 7.912], [2.29, 5.056, 6.161], [7.527, 6.889, 9.671], [7.359, 3.638, 3.157], [4.022, 10.088, 4.156], [0.483, 6.936, 7.759], [10.076, 7.705, 2.997], [5.71, 1.532, 2.965], [3.333, 6.279, 9.254], [4.947, 9.306, 6.542], [5.552, 4.574, 9.557], [7.719, 8.511, 7.659]], "Si": [[0.528, 3.848, 2.071], [11.123, 5.772, 7.325], [8.46, 2.315, 7.824], [6.208, 2.912, 2.233], [9.858, 10.583, 6.925], [4.432, 5.519, 10.212], [5.969, 9.98, 10.829], [2.314, 3.43, 5.959], [0.35, 10.451, 10.421], [4.296, 10.548, 5.693], [6.659, 7.825, 8.663]]}}, "run_times": ["melt and quench on the learned potential PET-MAD-S 1.6 (with VASP's single points, to correct its pressure), 6 runs (100 to 103 atoms): 6,349 to 14,129 s each on 4 vCPUs (AMD EPYC).", "r²SCAN+rVV10 relaxation in VASP, 6 runs (100 to 103 atoms): 505 to 1,500 s each on 16 vCPUs (AMD EPYC, Intel Xeon).", "r²SCAN response to a field in VASP, 4 runs (103 atoms): 2,333 to 4,733 s each on 16 vCPUs (AMD EPYC, Intel Xeon).", "r²SCAN+rVV10 force constants in VASP, 4 runs (103 atoms): 1,348 to 2,508 s each on 16 vCPUs (AMD EPYC, Intel Xeon).", "r²SCAN+rVV10 elastic constants in VASP, 6 runs (100 to 103 atoms): 2,113 to 3,126 s each on 16 vCPUs (AMD EPYC, Intel Xeon).", "HSE06 levels in VASP, 4 runs (103 atoms): 415 to 535 s each on 16 vCPUs (AMD EPYC, Intel Xeon).", "r²SCAN optical spectrum in VASP, 4 runs (103 atoms): 1,328 to 1,930 s each on 16 vCPUs (AMD EPYC)."]}